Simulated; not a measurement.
{"formula": "HfTaN", "space_group": "P4/nmm", "property": "Bader charges", "method": {"name": "r²SCAN, with Bader's analysis of the density", "program": "our DFT code", "known_error": "In our tests on over 100 crystals, our DFT code's and VASP's mean charges of an element differed by 0.01 e in the median, and by about 0.3 e at most, in perchlorates, where our DFT code's match a calculation with all the electrons."}, "notes": ["A Bader charge is not an oxidation state: in a salt it's usually smaller, and in an alloy it also counts how the atoms share the space.", "Our own script averages the atoms' charges, and gives any maximum of the density on a bond between two like atoms of a non-metal or metalloid to those atoms.", "Electrons between the atoms, as in an electride, count as an atom's unless the density has a maximum there.", "The values leave out spin–orbit coupling."], "structure": {"origin_choice": 2, "cell": {"a": 3.303, "c": 7.74}, "sites": [["Hf", "2c", 0.25, 0.25, 0.1488], ["Ta", "2c", 0.25, 0.25, 0.5876], ["N", "2c", 0.25, 0.25, 0.8664]], "relaxed_in": "r²SCAN", "starting_structure": "a calculated one, made by putting other elements into a structure from the Materials Project or the Crystallography Open Database and relaxing it with the learned potential PET-OMat"}, "values": {"mean_charges_e": {"Hf": 1.9, "Ta": 0.06, "N": -1.95}, "mean_basin_volumes_Å3": {"Hf": 12.2, "Ta": 17.8, "N": 12.2}}, "ground_state": {"method": "r²SCAN", "program": "our DFT code", "energy_above_hull_meV_per_atom": 48, "magnetic_order": "none"}, "run_times": {"this_property": ["Our DFT code, r²SCAN single point with Bader charges (6 atoms, 1,024 k-points): 27 s on 4 vCPUs (AMD EPYC)."]}}